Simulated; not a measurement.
{"material": "amorphous SiO₂/largely crystalline HfO₂ with an oxide layer of 50% Nd and 50% Sc, at 3.6×10¹⁴ cations/cm²", "family": "thinner and thicker dipole layers between amorphous silica and largely crystalline hafnia", "design": {"dopant": "Sc", "codopant": "Nd", "share": 50, "cations": 4}, "added_cations_1e14_per_cm2": {"Nd": 1.81, "Sc": 1.81}, "method": "Learned potentials made this structure. NEP89 quenched the two films, and PET-MAD relaxed them, and then, with every mass set to 25 u, melted the middle of the stack at 5000 K, held it at 3200 K for 4.5 ps, cooled it to 1400 K in 9 ps and then to 100 K, and relaxed it. r²SCAN in our DFT code at 500 eV (PAW, Γ point, dipole correction) then relaxed it for up to 12 steps, towards 0.12 eV/Å. Atoms tagged 0 stayed where the potentials put them, and those tagged 2 moved as one body. The undoped stacks' and crystalline oxides' values were calculated beforehand in our DFT code, with the same PAW files. A threshold shift is the vacuum step of a blank, which is the same stack with a layer of HfO₂, less this stack's. The learned potential is poor for open 4f shells, so it melted La in place of Nd, and only the DFT relaxation tells the two apart. There Nd is trivalent, with its 4f electrons held in the core, so their levels are left out of the gap. The blank's layer has as many cations as this one. What HSE06 adds to the blank is taken from a blank with eight. No cell was tested for whether bonds still join the silica to the hafnia.", "check_against_measurements": "At this dose the method failed its check. With La, Al and Y, mean shifts from the blank were 0.165 V off, where predicting no shift gives 0.166, though the three came out in the measured order. From the stack with no layer, which wasn't the check's zero, they were 0.05 V off. The measured values were interpolated or scaled from other doses, and the other elements and quantities are unchecked at this one. No measured shift was compared for Nd. Measured with Sc alone, in other stacks: −0.05 V for a whole film of its oxide, with fixed charge taken out (Adachi et al., ECS Transactions 11(4), 157, 2007).", "limits": "There is no silicon channel, gate metal or fixed charge, and the layer was put at the interface by hand. The potentials have no explicit long-range electrostatics. PET-MAD's energies favour large dipoles more than r²SCAN's do, so it probably exaggerates differences between layers. The slab's free faces can set its gap. The melt's height is fixed by an assumed volume for each oxide, which the added thickness mostly repeats.", "note": "This is one small glass. Its step scatters from glass to glass by 0.6 to 1.2 V, depending on the layer, so only the mean of many is a prediction. A state's shares are as our DFT code divides it among the atoms, and another division would give other shares.", "caution": "Some of these results are doubtful; see the notes after them.", "zero_of_the_shifts": "The blank only adds HfO₂ to HfO₂, which should shift nothing, yet its vacuum step lies 0.21 ± 0.05 V from that of the stack with no layer, for an unknown cause. So the zero of these shifts is unsure by about that much, and those from the blank were mostly more negative than the measured ones.", "threshold_shift_of_all_cells_V": {"mean": -0.239, "standard_error": 0.07, "cells": 127, "mean_from_the_stack_with_no_layer": -0.028}, "r2SCAN": {"vacuum_step_hafnia_less_silica_eV": -0.675, "slab_gap_eV": 4.274, "highest_filled_state_shares": {"O": 0.94, "Si": 0.0, "Hf": 0.05, "Sc": 0.01, "Nd": 0.0}, "lowest_empty_state_shares": {"O": 0.46, "Si": 0.01, "Hf": 0.45, "Sc": 0.0, "Nd": 0.07}, "threshold_shift_V": -1.571, "largest_force_left_eV_per_angstrom": 0.073, "dopants": {"Nd": {"effective_coordination_number": 5.14, "oxygen_bond_angstrom": 2.398, "share_of_its_oxygens_on_Si": 0.3, "share_of_its_oxygens_on_Hf": 0.9}, "Sc": {"effective_coordination_number": 4.04, "oxygen_bond_angstrom": 2.002, "share_of_its_oxygens_on_Si": 0.5, "share_of_its_oxygens_on_Hf": 0.62}}, "Si_O_Si_bridges": 44, "oxygens_on_one_Si": 8, "O_O_bonds": 0}, "structure_from_the_learned_potentials": {"cell_angstrom": [10.5, 10.5, 28.0], "elements": "O O O O Si Si O Si Si Si Si O O Si O O O O Si O O O Si O O O Si Si O Si Si Si Si O O O O Si O O O Si O Si O O O O Si O O O O O O Si Si O Si O O O O O Si O O O O Si O O Hf O O O O O O O O O O O O O O Hf O Hf O Hf O O Hf O O O O O Hf Hf O Hf O O O O O Hf O Hf Hf Hf O Hf O Hf O Hf O O O O O O Hf Hf Hf O Hf O O O Hf Hf Hf O O O O Hf Hf O Sc O Nd O O Sc O O Nd O", "tags": "1110011010111111010010010010010001010111011110111000001101001110101001011121111211222112221122121211212122222221122212121212111222121121211211121111111111", "positions_angstrom": [[1.667, 5.041, 11.197], [10.04, 1.517, 14.61], [1.509, 4.226, 13.603], [1.158, 9.436, 7.319], [10.282, 9.322, 8.125], [5.481, 5.001, 12.433], [5.06, 0.49, 12.45], [3.871, 9.848, 6.633], [2.412, 5.054, 12.627], [7.702, 5.45, 6.584], [4.124, 0.093, 9.468], [3.661, 7.36, 10.515], [0.461, 6.763, 9.647], [6.392, 7.058, 14.399], [3.388, 9.049, 12.718], [8.462, 2.279, 12.765], [6.388, 6.367, 6.385], [1.293, 8.255, 11.543], [8.786, 3.986, 8.977], [4.925, 8.612, 6.463], [10.319, 4.304, 9.349], [4.45, 1.598, 8.954], [5.206, 7.167, 7.146], [9.16, 7.732, 11.351], [5.641, 7.363, 8.711], [8.546, 9.056, 5.545], [2.798, 7.836, 11.813], [4.771, 2.083, 7.441], [7.656, 3.997, 5.85], [1.04, 5.266, 9.733], [1.164, 9.407, 5.707], [3.706, 4.853, 8.041], [9.131, 0.048, 5.948], [4.698, 5.046, 9.322], [3.899, 6.18, 7.105], [8.107, 3.653, 10.396], [9.299, 10.493, 7.577], [7.485, 2.756, 11.576], [2.76, 6.133, 15.561], [3.947, 4.442, 12.545], [9.624, 7.906, 7.664], [0.04, 8.001, 10.582], [2.752, 6.653, 12.943], [8.47, 8.538, 12.6], [5.482, 9.924, 10.092], [0.422, 7.996, 5.299], [3.067, 0.124, 10.677], [5.782, 6.152, 11.324], [4.978, 6.532, 9.955], [3.931, 3.467, 7.209], [6.352, 2.299, 7.309], [4.395, 0.877, 6.398], [0.125, 0.099, 5.241], [2.744, 9.601, 5.448], [5.766, 1.217, 16.749], [3.457, 0.143, 12.264], [9.46, 7.758, 6.029], [5.242, 8.142, 14.564], [7.792, 2.586, 6.655], [8.871, 6.288, 5.808], [6.315, 3.646, 12.265], [6.902, 1.438, 10.875], [5.824, 5.574, 13.928], [8.246, 1.367, 5.666], [6.253, 0.057, 11.389], [8.867, 2.793, 7.866], [7.384, 9.579, 11.954], [2.251, 5.004, 8.74], [7.91, 5.144, 8.19], [8.406, 1.69, 14.316], [3.472, 9.816, 8.221], [10.415, 9.36, 9.71], [2.04, 2.35, 17.411], [1.146, 7.621, 17.365], [1.55, 9.489, 22.756], [3.719, 8.257, 16.916], [0.381, 5.872, 18.836], [5.863, 2.51, 18.91], [5.713, 6.117, 18.55], [6.792, 5.991, 22.759], [3.269, 9.426, 19.162], [0.894, 4.075, 17.063], [1.864, 7.738, 20.939], [9.607, 9.494, 22.706], [9.604, 5.998, 22.714], [9.352, 8.756, 16.612], [0.565, 2.312, 18.862], [5.645, 0.741, 22.327], [4.394, 4.248, 20.746], [8.236, 5.994, 21.237], [5.779, 9.467, 18.468], [4.576, 7.861, 18.668], [4.394, 0.741, 20.741], [7.12, 4.243, 20.943], [7.308, 5.721, 17.392], [7.119, 0.742, 20.943], [3.295, 2.507, 19.107], [4.35, 6.001, 22.704], [8.389, 6.348, 18.92], [9.694, 9.083, 13.486], [5.648, 4.242, 22.331], [4.737, 0.766, 18.62], [7.118, 7.743, 20.945], [4.686, 4.203, 18.661], [1.868, 0.741, 20.939], [9.647, 0.742, 20.753], [9.606, 2.492, 22.708], [6.793, 9.493, 22.759], [1.865, 4.245, 20.933], [2.982, 9.49, 21.223], [4.351, 9.494, 22.696], [9.802, 0.602, 18.639], [2.013, 9.496, 17.429], [0.402, 0.74, 22.334], [9.646, 4.245, 20.754], [5.644, 7.742, 22.331], [8.496, 0.849, 17.107], [0.402, 4.241, 22.334], [7.949, 0.151, 14.569], [0.4, 7.74, 22.337], [0.615, 9.521, 18.947], [1.549, 5.987, 22.757], [8.574, 9.441, 19.122], [1.549, 2.494, 22.75], [7.46, 2.671, 15.185], [0.686, 0.592, 16.936], [7.347, 2.472, 17.379], [2.985, 5.992, 21.226], [8.234, 9.493, 21.235], [4.352, 2.493, 22.695], [10.041, 4.064, 18.659], [6.793, 2.492, 22.755], [3.478, 3.991, 17.109], [3.261, 0.662, 17.306], [8.237, 2.492, 21.233], [9.971, 7.835, 18.61], [2.984, 2.494, 21.221], [6.032, 4.153, 16.957], [8.535, 2.461, 19.12], [9.647, 7.739, 20.753], [3.244, 5.984, 18.982], [1.986, 5.77, 17.339], [10.21, 9.925, 15.237], [4.394, 7.741, 20.743], [3.21, 7.875, 14.935], [2.614, 2.333, 15.411], [4.765, 3.063, 15.242], [1.626, 9.254, 15.292], [2.47, 1.118, 12.99], [1.319, 2.328, 14.01], [7.589, 7.446, 13.403], [8.607, 4.195, 17.226], [7.029, 9.602, 16.433], [7.091, 6.961, 15.882]]}, "structure_after_r2SCAN": {"cell_angstrom": [10.5, 10.5, 28.0], "elements": "O O O O Si Si O Si Si Si Si O O Si O O O O Si O O O Si O O O Si Si O Si Si Si Si O O O O Si O O O Si O Si O O O O Si O O O O O O Si Si O Si O O O O O Si O O O O Si O O Hf O O O O O O O O O O O O O O Hf O Hf O Hf O O Hf O O O O O Hf Hf O Hf O O O O O Hf O Hf Hf Hf O Hf O Hf O Hf O O O O O O Hf Hf Hf O Hf O O O Hf Hf Hf O O O O Hf Hf O Sc O Nd O O Sc O O Nd O", "tags": "1110011010111111010010010010010001010111011110111000001101001110101001011121111211222112221122121211212122222221122212121212111222121121211211121111111111", "positions_angstrom": [[1.685, 5.019, 11.206], [10.128, 1.533, 14.649], [1.601, 4.179, 13.613], [1.158, 9.436, 7.319], [10.282, 9.322, 8.125], [5.548, 5.027, 12.464], [5.179, 0.41, 12.451], [3.871, 9.848, 6.633], [2.457, 5.047, 12.626], [7.702, 5.45, 6.584], [4.171, 0.082, 9.467], [3.717, 7.356, 10.563], [0.512, 6.782, 9.669], [6.455, 7.113, 14.462], [3.452, 9.031, 12.77], [8.493, 2.262, 12.8], [6.388, 6.367, 6.385], [1.371, 8.324, 11.527], [8.786, 3.986, 8.977], [4.925, 8.612, 6.463], [10.317, 4.336, 9.333], [4.45, 1.598, 8.954], [5.206, 7.167, 7.146], [9.262, 7.726, 11.436], [5.641, 7.363, 8.711], [8.546, 9.056, 5.545], [2.843, 7.837, 11.853], [4.771, 2.083, 7.441], [7.656, 3.997, 5.85], [1.051, 5.27, 9.748], [1.164, 9.407, 5.707], [3.706, 4.853, 8.041], [9.131, 0.048, 5.948], [4.707, 5.047, 9.316], [3.899, 6.18, 7.105], [8.135, 3.658, 10.412], [9.299, 10.493, 7.577], [7.53, 2.762, 11.607], [2.754, 6.186, 15.621], [4.009, 4.492, 12.524], [9.624, 7.906, 7.664], [0.098, 8.021, 10.606], [2.743, 6.648, 12.966], [8.56, 8.574, 12.65], [5.565, 9.936, 10.046], [0.422, 7.996, 5.299], [3.158, 0.097, 10.714], [5.861, 6.14, 11.314], [5.012, 6.52, 9.969], [3.931, 3.467, 7.209], [6.352, 2.299, 7.309], [4.395, 0.877, 6.398], [0.125, 0.099, 5.241], [2.744, 9.601, 5.448], [5.852, 1.319, 16.81], [3.571, 0.116, 12.296], [9.46, 7.758, 6.029], [5.291, 8.174, 14.642], [7.792, 2.586, 6.655], [8.871, 6.288, 5.808], [6.379, 3.663, 12.321], [6.945, 1.463, 10.872], [5.891, 5.63, 13.953], [8.246, 1.367, 5.666], [6.351, 0.045, 11.353], [8.867, 2.793, 7.866], [7.521, 9.61, 11.914], [2.251, 5.004, 8.74], [7.91, 5.144, 8.19], [8.49, 1.714, 14.364], [3.472, 9.816, 8.221], [10.41, 9.357, 9.709], [2.172, 2.414, 17.509], [1.23, 7.684, 17.471], [1.698, 9.55, 22.859], [3.79, 8.255, 17.015], [0.524, 5.922, 18.952], [6.005, 2.568, 18.996], [5.856, 6.184, 18.638], [6.94, 6.051, 22.862], [3.398, 9.471, 19.26], [1.02, 4.133, 17.169], [2.012, 7.799, 21.042], [9.756, 9.554, 22.809], [9.752, 6.058, 22.817], [9.417, 8.803, 16.698], [0.705, 2.368, 18.962], [5.793, 0.802, 22.43], [4.543, 4.309, 20.849], [8.385, 6.055, 21.34], [5.887, 9.526, 18.492], [4.694, 7.919, 18.76], [4.542, 0.802, 20.844], [7.268, 4.304, 21.046], [7.434, 5.796, 17.464], [7.267, 0.803, 21.046], [3.437, 2.574, 19.201], [4.498, 6.062, 22.807], [8.519, 6.41, 18.994], [9.763, 9.128, 13.559], [5.797, 4.303, 22.434], [4.862, 0.828, 18.717], [7.267, 7.803, 21.048], [4.824, 4.274, 18.761], [2.016, 0.802, 21.042], [9.795, 0.803, 20.856], [9.754, 2.553, 22.811], [6.941, 9.553, 22.862], [2.013, 4.305, 21.036], [3.13, 9.551, 21.326], [4.5, 9.554, 22.799], [9.926, 0.667, 18.735], [2.124, 9.552, 17.529], [0.55, 0.801, 22.437], [9.794, 4.305, 20.857], [5.792, 7.802, 22.434], [8.589, 0.884, 17.202], [0.551, 4.302, 22.438], [7.999, 0.192, 14.646], [0.548, 7.8, 22.44], [0.741, 9.591, 19.043], [1.697, 6.048, 22.86], [8.707, 9.507, 19.227], [1.697, 2.555, 22.853], [7.588, 2.718, 15.262], [0.784, 0.648, 17.015], [7.492, 2.537, 17.465], [3.133, 6.053, 21.329], [8.383, 9.553, 21.338], [4.5, 2.554, 22.798], [10.172, 4.12, 18.756], [6.941, 2.553, 22.858], [3.619, 4.052, 17.199], [3.37, 0.71, 17.427], [8.385, 2.553, 21.336], [10.091, 7.893, 18.721], [3.132, 2.554, 21.324], [6.169, 4.225, 17.051], [8.675, 2.518, 19.207], [9.795, 7.8, 20.856], [3.384, 6.041, 19.078], [2.099, 5.838, 17.443], [10.297, 9.954, 15.326], [4.542, 7.801, 20.846], [3.262, 7.909, 15.021], [2.757, 2.37, 15.508], [4.938, 3.071, 15.422], [1.704, 9.3, 15.386], [2.634, 1.119, 13.057], [1.472, 2.305, 14.102], [7.632, 7.52, 13.451], [8.731, 4.261, 17.325], [7.161, 9.657, 16.521], [7.162, 7.034, 15.948]]}, "notes_on_the_results": {"known_limit": "Where our DFT code holds a lanthanide's 4f shell in the core, it uses pslibrary's PAW files with an added f projector. That projector was set by agreement with VASP, so a repeat in VASP isn't wholly independent. "}, "run_times": ["melt and quench of 2 cells with the learned potential PET-MAD, 64 runs (154 atoms): 2,997 to 4,966 s each on 4 vCPUs (AMD EPYC, Intel Xeon).", "r²SCAN relaxation in our DFT code, 128 runs (154 atoms): 98 to 805 s each on 16 vCPUs (AMD EPYC, Intel Xeon).", "HSE06 single point in our DFT code, 4 runs (154 atoms): 372 to 585 s each on 16 vCPUs (AMD EPYC)."]}